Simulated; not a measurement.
{"formula": "BiMg2O2(PO4)", "space_group": "Cmcm", "property": "phonon spectrum", "method": {"name": "harmonic phonons by finite displacements in r²SCAN", "program": "Our DFT code for the forces and phonopy 4.13 for the interpolation, with our own scripts for the force constants and sums", "known_error": "In our tests of r²SCAN, 11 of 136 crystals with a measured structure had an imaginary mode, and in 7 crystals whose lowest mode was at 20i to 73i cm⁻¹, VASP's lay within 9 cm⁻¹ of it."}, "notes": ["The force constants are from frozen waves at 6 distinct wavevectors, on a superlattice that is at least 10 Å across.", "The LO–TO splitting is from Born charges and ε∞ found by perturbation theory in our DFT code with r²SCAN.", "The optical frequencies at Γ are without the shift of the longitudinal modes.", "The zone's boundary is listed only where a wave doubles the cell.", "The dispersion's lines are in the reciprocal axes of the conventional cell, and run from Γ up to the wave that doubles the primitive cell. A point with * is interpolated, which is least sure for the lowest branches, and can make a real mode imaginary. At ζ = 0 the longitudinal modes have their shift for that direction.", "A negative frequency is an imaginary one.", "Wavevectors q are in the reciprocal axes of the conventional cell. After ≡ comes the shortest equivalent one.", "The vibrations are calculated without spin–orbit coupling, which can shift them with such heavy atoms.", "The remaining notes are on the crystal's structure and ground state.", "With spin–orbit coupling a gap in r²SCAN is usually too narrow, so it needn't be nearer the real one than the gap without."], "caution": "Some of these results are doubtful; see the notes after them.", "structure": {"cell": {"a": 7.802, "b": 11.939, "c": 5.285}, "sites": [["Bi", "4c", 0, 0.0969, 0.25], ["Mg", "8g", 0.1954, 0.4037, 0.25], ["P", "4c", 0, 0.698, 0.25], ["O", "8e", 0.1712, 0, 0], ["O", "8f", 0, 0.3764, 0.5079], ["O", "8g", 0.1622, 0.7691, 0.25]], "relaxed_in": "r²SCAN", "starting_structure": "a calculated one from the Materials Project"}, "values": {"has_imaginary_modes": true, "most_imaginary_frequency_cm-1": -43, "most_imaginary_at": "q = (1, 0, 0) ≡ (0, 1, 0)", "highest_frequency_cm-1": 1158, "optical_frequencies_at_gamma_cm-1": [42, 45, 75, 91, 105, 106, 125, 149, 151, 153, 181, 182, 185, 202, 208, 256, 264, 284, 317, 322, 323, 323, 332, 354, 357, 362, 388, 389, 394, 396, 401, 406, 409, 418, 430, 453, 474, 484, 487, 499, 531, 545, 558, 572, 587, 598, 624, 631, 648, 959, 973, 984, 984, 1087, 1094, 1105, 1140], "highest_longitudinal_frequency_at_gamma_cm-1": 1158, "frequencies_at_zone_boundary_cm-1": {"q = (1, 0, 0) ≡ (0, 1, 0)": [-43, 42, 68, 78, 80, 91, 93, 107, 132, 150, 153, 160, 162, 165, 168, 181, 191, 222, 227, 245, 250, 296, 296, 321, 323, 358, 366, 374, 387, 392, 393, 397, 412, 415, 416, 417, 418, 426, 466, 470, 483, 486, 549, 554, 556, 563, 584, 586, 588, 621, 625, 648, 959, 976, 984, 984, 1075, 1104, 1143, 1146], "q = (1/2, 1/2, 0)": [36, 48, 60, 82, 85, 93, 95, 104, 114, 132, 141, 143, 148, 151, 185, 204, 208, 220, 227, 256, 294, 306, 314, 318, 328, 336, 351, 354, 372, 387, 392, 401, 406, 411, 416, 422, 422, 443, 444, 473, 474, 506, 546, 547, 550, 554, 576, 577, 590, 616, 649, 660, 959, 976, 983, 984, 1088, 1104, 1141, 1143], "q = (1/2, 1/2, 1/2)": [38, 38, 70, 70, 79, 79, 127, 127, 134, 134, 171, 171, 193, 193, 203, 203, 258, 258, 271, 271, 295, 295, 323, 323, 336, 336, 362, 362, 374, 374, 397, 397, 415, 415, 432, 432, 457, 457, 489, 489, 509, 509, 528, 528, 553, 553, 563, 563, 578, 578, 638, 638, 951, 951, 1036, 1036, 1079, 1079, 1133, 1133], "q = (1, 0, 1/2) ≡ (0, 1, 1/2)": [51, 51, 69, 69, 74, 74, 139, 139, 146, 146, 159, 159, 161, 161, 192, 192, 255, 255, 292, 292, 296, 296, 330, 330, 337, 337, 352, 352, 389, 389, 399, 399, 404, 404, 440, 440, 461, 461, 494, 494, 515, 515, 516, 516, 530, 530, 568, 568, 598, 598, 629, 629, 950, 950, 1030, 1030, 1094, 1094, 1122, 1122], "q = (0, 0, 1/2)": [57, 57, 67, 67, 68, 68, 135, 135, 143, 143, 177, 177, 182, 182, 207, 207, 250, 250, 260, 260, 295, 295, 319, 319, 329, 329, 361, 361, 380, 380, 397, 397, 406, 406, 432, 432, 457, 457, 493, 493, 516, 516, 527, 527, 546, 546, 558, 558, 603, 603, 634, 634, 953, 953, 1050, 1050, 1077, 1077, 1121, 1121]}, "dispersion_cm-1": {"(ζ, 0, 0)": {"ζ = 0": [0, 0, 0, 42, 75, 86, 91, 105, 106, 125, 149, 151, 153, 181, 182, 185, 202, 208, 256, 264, 284, 317, 322, 323, 323, 332, 354, 357, 362, 388, 389, 394, 396, 406, 409, 418, 430, 431, 474, 484, 487, 499, 531, 538, 545, 558, 572, 587, 598, 624, 648, 660, 959, 973, 983, 984, 1087, 1094, 1140, 1158], "ζ = 1/2*": [35, 43, 61, 74, 85, 94, 100, 104, 114, 118, 134, 148, 156, 166, 183, 187, 220, 225, 227, 253, 289, 305, 312, 314, 328, 343, 354, 358, 372, 389, 391, 395, 404, 407, 415, 425, 426, 434, 443, 475, 499, 506, 518, 550, 554, 566, 569, 578, 590, 616, 648, 661, 959, 974, 983, 984, 1084, 1110, 1130, 1153], "ζ = 1": [-43, 42, 68, 78, 80, 91, 93, 107, 132, 150, 153, 160, 162, 165, 168, 181, 191, 222, 227, 245, 250, 296, 296, 321, 323, 358, 366, 374, 387, 392, 393, 397, 412, 415, 416, 417, 418, 426, 466, 470, 483, 486, 549, 554, 556, 563, 584, 586, 588, 621, 625, 648, 959, 976, 984, 984, 1075, 1104, 1143, 1146]}, "(0, ζ, 0)": {"ζ = 0": [0, 0, 0, 42, 45, 75, 91, 105, 106, 135, 149, 151, 153, 181, 182, 185, 202, 208, 256, 264, 284, 317, 322, 323, 332, 346, 354, 357, 362, 388, 390, 394, 401, 406, 409, 418, 419, 430, 453, 474, 484, 487, 531, 545, 558, 568, 587, 589, 598, 626, 631, 648, 959, 981, 983, 984, 1087, 1105, 1136, 1140], "ζ = 1/2*": [-31, 30, 36, 61, 80, 84, 97, 99, 115, 143, 153, 156, 163, 170, 179, 183, 193, 198, 246, 251, 287, 296, 312, 321, 322, 358, 360, 365, 383, 383, 388, 397, 402, 411, 415, 418, 422, 428, 459, 472, 484, 486, 543, 547, 557, 565, 586, 586, 594, 626, 626, 648, 959, 978, 984, 984, 1081, 1104, 1141, 1142], "ζ = 1": [-43, 42, 68, 78, 80, 91, 93, 107, 132, 150, 153, 160, 162, 165, 168, 181, 191, 222, 227, 245, 250, 296, 296, 321, 323, 358, 366, 374, 387, 392, 393, 397, 412, 415, 416, 417, 418, 426, 466, 470, 483, 486, 549, 554, 556, 563, 584, 586, 588, 621, 625, 648, 959, 976, 984, 984, 1075, 1104, 1143, 1146]}, "(0, 0, ζ)": {"ζ = 0": [0, 0, 0, 42, 45, 91, 95, 105, 107, 125, 149, 151, 153, 181, 182, 185, 202, 208, 256, 264, 284, 317, 323, 323, 332, 354, 357, 362, 374, 388, 389, 394, 396, 401, 406, 409, 430, 453, 474, 484, 487, 499, 531, 542, 558, 558, 572, 587, 598, 624, 631, 648, 973, 983, 984, 1026, 1087, 1094, 1105, 1140], "ζ = 1/4*": [40, 41, 49, 55, 73, 82, 117, 126, 141, 143, 165, 175, 177, 183, 190, 193, 202, 212, 255, 283, 290, 295, 310, 318, 340, 353, 354, 370, 373, 384, 390, 397, 404, 415, 415, 422, 431, 452, 483, 483, 495, 504, 523, 550, 553, 565, 567, 569, 592, 619, 630, 643, 956, 967, 1017, 1046, 1080, 1088, 1110, 1134], "ζ = 1/2": [57, 57, 67, 67, 68, 68, 135, 135, 143, 143, 177, 177, 182, 182, 207, 207, 250, 250, 260, 260, 295, 295, 319, 319, 329, 329, 361, 361, 380, 380, 397, 397, 406, 406, 432, 432, 457, 457, 493, 493, 516, 516, 527, 527, 546, 546, 558, 558, 603, 603, 634, 634, 953, 953, 1050, 1050, 1077, 1077, 1121, 1121]}}, "density_of_states": {"bin_width_cm-1": 100, "percent_of_modes": [10, 16, 10, 17, 16, 13, 5, 0, 0, 4, 5, 4], "percent_imaginary": 0.2}, "mean_frequency_cm-1": null, "zero_point_energy_meV_per_atom": null, "vibrational_entropy_J_per_K_mol_atoms": null, "isochoric_heat_capacity_J_per_K_mol_atoms": null}, "ground_state": {"method": "r²SCAN", "program": "our DFT code", "energy_above_hull_meV_per_atom": 0, "magnetic_order": "none"}, "notes_on_the_results": {"notes": ["There are imaginary modes at 1 of the 6 wavevectors that were calculated. The lowest calculated mode is 43i cm⁻¹ at the zone-boundary point q = (1, 0, 0) ≡ (0, 1, 0). It has 68% of its kinetic energy on O, 17% on Bi and 12% on P. O moves furthest. So the crystal would distort at 0 K, unless zero-point motion prevents it. Heat can make such a structure stable, which harmonic phonons can't show.", "The sums over the modes don't count as values, since they need every mode to be real. With every imaginary mode, which is 0.2% of all, taken as a real one of the same size, the sums over the zone give a mean frequency of 430 cm⁻¹, a zero-point energy of 79.9 meV per atom, and at 298 K an entropy of 18.5 and a heat capacity of 17.5 J/(K·mol of atoms). The lowest gap in the spectrum runs from 662 to 948 cm⁻¹.", "The remaining notes are on the crystal's structure and ground state.", "Without spin–orbit coupling, a wide gap in r²SCAN of an oxide of Bi is typically within about 10% of the measured edge of absorption."]}, "run_times": {"this_property": ["Our DFT code, r²SCAN single point (20 atoms, 64 k-points): 19 s on 4 vCPUs (AMD EPYC).", "Our DFT code, r²SCAN single point, 81 runs: from 8 s (20 atoms, 64 k-points) to 31 s (40 atoms, 32 k-points) on 16 vCPUs (AMD EPYC), summing to 25 min.", "Our DFT code, r²SCAN DFPT permittivity and Born charges with their ground state (20 atoms, 48 k-points, further k-points of its own for the field's response): 12 s on 16 vCPUs (AMD EPYC).", "phonopy, phonon spectrum and thermal properties from given force constants (20 atoms): 5 s on 4 vCPUs (AMD EPYC).", "phonopy, phonon density of states from given force constants (20 atoms): 3 s on 4 vCPUs (AMD EPYC).", "phonopy, phonon dispersion from given force constants (20 atoms): 2 s on 4 vCPUs (AMD EPYC).", "Together these used 6.6 vCPU-hours."]}}